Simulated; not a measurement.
{"formula": "CuScS2", "space_group": "P2/m", "property": "elastic stiffness", "method": {"name": "r²SCAN, from the stresses under strains of about 1% with the atoms relaxed, at 0 K", "program": "dft", "known_error": "In our tests of r²SCAN on semiconductors and insulators without moments, the bulk modulus was typically 6% from the measured one (167 crystals), and the shear modulus 4%, mostly too high (57)."}, "notes": ["The constants are the independent ones, in Voigt's notation, with x along a and y in the plane of a and b.", "The first three moduli are a polycrystal's, as Hill's means of Reuss's and Voigt's bounds, and they give the sound speeds and the Debye temperature. The hydrostatic bulk modulus is a single crystal's, in the limit of zero pressure. The minimum conductivity is Cahill's estimate of what vibrations alone would carry in the same solid fully disordered, at high temperature, and isn't the crystal's.", "An elastically stable crystal can still have unstable vibrations.", "The remaining notes are on the crystal's structure and ground state.", "r²SCAN puts Cu's and Ag's filled d levels too high, so such a compound's gap is typically 0.6 to 1.1 eV too narrow, and can close."], "values": {"bulk_modulus_GPa": 80.1, "shear_modulus_GPa": 42.6, "young_modulus_GPa": 109, "poisson_ratio": 0.27, "elastically_stable": true, "elastic_constants_GPa": {"C11": 150, "C12": 53.4, "C13": 41.4, "C22": 165, "C23": 44.5, "C33": 141, "C44": 49.9, "C55": 35.5, "C66": 31.3, "C15": 11.5, "C25": 15.2, "C35": 1.4, "C46": 8.2}, "density_g_per_cm3": 3.95, "hydrostatic_bulk_modulus_GPa": 78.7, "bulk_modulus_bounds_GPa": [78.7, 81.6], "shear_modulus_bounds_GPa": [40.8, 44.4], "universal_anisotropy_index": 0.48, "bulk_over_shear_modulus": 1.88, "young_moduli_along_x_y_z_GPa": [125, 135, 123], "linear_compressibilities_along_x_y_z_per_TPa": [4.3, 3.69, 4.71], "longitudinal_sound_speed_km_per_s": 5.89, "transverse_sound_speed_km_per_s": 3.28, "mean_sound_speed_km_per_s": 3.66, "debye_temperature_K": 414, "minimum_lattice_thermal_conductivity_W_per_m_K": 1.0}, "structure": {"cell": {"a": 6.049, "b": 3.728, "c": 6.44, "beta": 90.01}, "sites": [["Cu", "2m", 0.3839, 0, 0.3239], ["Sc", "1a", 0, 0, 0], ["Sc", "1f", 0, 0.5, 0.5], ["S", "2m", 0.238, 0, 0.667], ["S", "2n", 0.2416, 0.5, 0.165]], "relaxed_in": "r²SCAN", "starting_structure": "a calculated one from the Alexandria database"}, "ground_state": {"method": "r²SCAN", "program": "dft", "energy_above_hull_meV_per_atom": 0, "magnetic_order": "none"}, "run_times": {"this_property": ["r²SCAN relaxation in a fixed cell for the elastic constants, 9 runs (8 atoms, 360 k-points): from 5 s (1 step) to 27 s (4 steps) on 16 vCPUs, summing to 2.0 min.", "r²SCAN single point for the elastic constants (8 atoms, 360 k-points): 21 s on 4 vCPUs (Intel Xeon).", "Together these used 34 vCPU-minutes."]}}